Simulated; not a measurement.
{"formula": "CaRhPdGa2", "space_group": "I-4m2", "property": "relaxed structure and formation energy", "method": {"name": "r²SCAN", "program": "dft", "known_error": "On alloys and other crystals with few anions or none in our tests, it missed measured formation enthalpies by 0.05 eV per atom and volumes by 1.5% on average. Its competing phases and elements may have used any of our builds. Put on one zero, their energies agreed within 0.13 meV per atom in nine of ten, but about one magnetic run in fifty ended in another state."}, "notes": ["A learned potential took the relaxation's first steps, and DFT finished it. No distortion of lower symmetry was looked for, except any that an order of spins or orbitals brings, so the crystal may be unstable against one.", "The hull is built from a list of measured and predicted phases of these elements, in the same method. Most of those were relaxed by a learned potential and then loosely by DFT, which in a few left the potential's cell as it was.", "In our tests the cohesive energies of 22 transition metals missed by 0.4 eV per atom on average, and a compound carries its elements' errors in proportion.", "The states at the Fermi level are averaged over about 0.1 eV.", "Our list of phases has no other structure of this formula, so none was compared."], "values": {"formation_energy_eV_per_atom": -0.769, "energy_above_hull_meV_per_atom": 8, "cohesive_energy_eV_per_atom": 4.23, "band_gap_eV": 0.0, "states_at_fermi_level_per_eV_per_atom": 0.37, "unenhanced_sommerfeld_coefficient_mJ_per_K2_per_mol_of_atoms": 0.88, "density_g_per_cm3": 7.05, "volume_Å3_per_atom": 18.32, "magnetic_order": "none", "dimensions_of_bonding": 3, "is_polar": false, "nearest_neighbours_Å": {"Pd–Ga": 2.47, "Rh–Ga": 2.47, "Ca–Ga": 3.23}, "neighbours": {"Ca": "8 Ga at 3.23 Å, 4 Rh at 3.35 Å and 4 Pd at 3.35 Å", "Rh": "4 Ga at 2.47 Å, 4 Pd at 2.96 Å and 4 Ca at 3.35 Å [distorted cuboctahedron]", "Pd": "4 Ga at 2.47 Å, 4 Rh at 2.96 Å and 4 Ca at 3.35 Å [distorted cuboctahedron]", "Ga": "2 Rh at 2.47 Å, 2 Pd at 2.47 Å, 1 Ga at 2.60 Å and 4 Ca at 3.23 Å"}, "lowest_mixture_of_other_formulas": [{"formula": "CaPd3Ga2", "space_group": "Imma", "share_of_atoms": 0.4, "formation_energy_eV_per_atom": -0.818, "structure_is_from": "our own calculations"}, {"formula": "CaRh2Ga2", "space_group": "I4/mmm", "share_of_atoms": 0.333, "formation_energy_eV_per_atom": -0.777, "structure_is_from": "OQMD"}, {"formula": "CaRhGa2", "space_group": "Pnma", "share_of_atoms": 0.267, "formation_energy_eV_per_atom": -0.718, "structure_is_from": "OQMD"}], "energy_above_that_mixture_meV_per_atom": 8}, "structure": {"cell": {"a": 4.187, "c": 10.454}, "sites": [["Ca", "2a", 0, 0, 0], ["Rh", "2c", 0, 0.5, 0.25], ["Pd", "2d", 0, 0.5, 0.75], ["Ga", "4e", 0, 0, 0.3757]], "relaxed_in": "r²SCAN", "before_relaxation": {"source": "a calculated one from the Alexandria database", "space_group": "I-4m2", "cell": {"a": 4.227, "c": 10.522}, "sites": [["Ca", "2a", 0, 0, 0], ["Rh", "2c", 0, 0.5, 0.25], ["Pd", "2d", 0, 0.5, 0.75], ["Ga", "4e", 0, 0, 0.3764]]}}, "notes_on_the_results": {"notes": ["The formation energy is relative to fcc Ca, fcc Rh, fcc Pd (ferromagnetic in r²SCAN, unlike the real metal; the moments lower that metal by about 10 meV per Pd atom) and α-Ga.", "No lower state came from starting with parallel or opposed spins."]}, "run_times": {"relaxation_and_ground_state": ["The learned potential PET-MAD, first guess at the structure, which DFT may not use (5 atoms): 10 s on 4 vCPUs (Intel Xeon).", "r²SCAN single point, 10 runs: from 6 s (5 atoms, 400 k-points, light settings) to 28 s (10 atoms, 200 k-points, spin-polarised, light settings) on 4 vCPUs (AMD EPYC), summing to 1.9 min.", "r²SCAN single point (10 atoms, 288 k-points, spin-polarised, light settings): 24 s on 16 vCPUs (AMD EPYC).", "r²SCAN relaxation (5 atoms, 400 k-points, 6 steps): 11 s on 4 vCPUs (AMD EPYC).", "r²SCAN single point with band energies (5 atoms, 512 k-points, bands at 210 k-points): 23 s on 4 vCPUs (AMD EPYC).", "Together these used 17 vCPU-minutes."]}}